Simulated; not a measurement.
{"series": "Responses to fields and strains: Fluorite oxides with 6 Gd on cation sites and 3 anion vacancies, in a cell of 32 formula units, stress-free", "what_changes": "the host", "about": "These values are gathered from the members' own records, and the series may have further members that aren't given here. A pair of members is compared in the methods that have both. The methods disagree on it if two put it in opposite orders, each by more than any stated margin, and it's otherwise too close to tell if one is within that margin. Signs are counted likewise. A percentage is null where the mean size is within the margin. Agreement between methods doesn't show that they're right.", "quantities": [{"quantity": "the polar phase's mean static permittivity", "methods_and_checks": ["DFT, for one domain at 0 K, from structures that the learned potential PET-MAD proposed. Each functional has its own relaxations. Against measurements, the static permittivity of stress-free cells in r²SCAN+rVV10 had errors of −31 to +145% (8 values) in HfO2 and its alloys and −11 to +27% (6 values) in ZrO2 and its alloys."], "members": [{"member": "Hf0.5Zr0.5O2", "note": "In every method the polar cell lies 31 to 33% of the way from the pure phase to the antipolar phase, so its piezoelectric constants can be far from an undistorted one's. Of two searches for the stress-free polar phase, before any neutral vacancy was added, the less distorted cell was kept, which lay 33% of the way to another phase or variant. The other, at 38%, was 24 meV per formula unit lower in r²SCAN+rVV10.", "r²SCAN+rVV10": 26.0, "r²SCAN": 25.4, "PBEsol": 26.9, "HSE06": 24.4}, {"member": "ZrO2", "note": "In every method the polar cell lies 34 to 40% of the way from the pure phase to the tetragonal phase, so its piezoelectric constants can be far from an undistorted one's. Of two searches for the stress-free polar phase, before any neutral vacancy was added, the less distorted cell was kept, which lay 34% of the way to another phase or variant. The other, at 42%, was 13 meV per formula unit lower in r²SCAN+rVV10. The polar phase's ions don't respond linearly to strains of ±0.5% in r²SCAN+rVV10, so its linear values may hold only for much smaller ones.", "r²SCAN+rVV10": 28.5, "r²SCAN": 28.5, "PBEsol": 29.5, "LDA": 32.6, "HSE06": 27.4}], "agreement": {"margin": 0.3, "all methods": {"on_each_member's_sign": {"agree": 2, "disagree": 0}, "on_each_pair's_order": {"agree": 1, "disagree": 0}}, "r²SCAN against r²SCAN+rVV10": {"on_each_member's_sign": {"agree": 2, "disagree": 0}, "on_each_pair's_order": {"agree": 1, "disagree": 0}, "mean_difference": -0.3, "mean_absolute_difference_as_percent_of_the_mean_size": 1.1, "mean_absolute_difference_in_changes_between_members_as_percent_of_their_mean_size": 24.0}, "PBEsol against r²SCAN+rVV10": {"on_each_member's_sign": {"agree": 2, "disagree": 0}, "on_each_pair's_order": {"agree": 1, "disagree": 0}, "mean_difference": 0.95, "mean_absolute_difference_as_percent_of_the_mean_size": 3.5, "mean_absolute_difference_in_changes_between_members_as_percent_of_their_mean_size": 4.0}, "HSE06 against r²SCAN+rVV10": {"on_each_member's_sign": {"agree": 2, "disagree": 0}, "on_each_pair's_order": {"agree": 1, "disagree": 0}, "mean_difference": -1.35, "mean_absolute_difference_as_percent_of_the_mean_size": 5.0, "mean_absolute_difference_in_changes_between_members_as_percent_of_their_mean_size": 20.0}}}, {"quantity": "the polar phase's e33, in C/m²", "methods_and_checks": ["DFT, for one domain at 0 K, from structures that the learned potential PET-MAD proposed. Each functional has its own relaxations. Signs are for an axis along the polarisation, as counted from the fluorite structure. This quantity wasn't checked against measurements in HfO2 or ZrO2."], "members": [{"member": "Hf0.5Zr0.5O2", "note": "In every method the polar cell lies 31 to 33% of the way from the pure phase to the antipolar phase, so its piezoelectric constants can be far from an undistorted one's. Of two searches for the stress-free polar phase, before any neutral vacancy was added, the less distorted cell was kept, which lay 33% of the way to another phase or variant. The other, at 38%, was 24 meV per formula unit lower in r²SCAN+rVV10.", "r²SCAN": -0.45, "PBEsol": -0.38, "HSE06": -0.39}, {"member": "ZrO2", "note": "In every method the polar cell lies 34 to 40% of the way from the pure phase to the tetragonal phase, so its piezoelectric constants can be far from an undistorted one's. Of two searches for the stress-free polar phase, before any neutral vacancy was added, the less distorted cell was kept, which lay 34% of the way to another phase or variant. The other, at 42%, was 13 meV per formula unit lower in r²SCAN+rVV10. The polar phase's ions don't respond linearly to strains of ±0.5% in r²SCAN+rVV10, so its linear values may hold only for much smaller ones.", "r²SCAN": -0.28, "PBEsol": -0.27, "LDA": 0.09, "HSE06": -0.17}]}, {"quantity": "the polar phase's d33 with its plane clamped, in pm/V", "methods_and_checks": ["DFT, for one domain at 0 K, from structures that the learned potential PET-MAD proposed. Each functional has its own relaxations. Signs are for an axis along the polarisation, as counted from the fluorite structure. This quantity wasn't checked against measurements in HfO2 or ZrO2."], "members": [{"member": "Hf0.5Zr0.5O2", "note": "In every method the polar cell lies 31 to 33% of the way from the pure phase to the antipolar phase, so its piezoelectric constants can be far from an undistorted one's. Of two searches for the stress-free polar phase, before any neutral vacancy was added, the less distorted cell was kept, which lay 33% of the way to another phase or variant. The other, at 38%, was 24 meV per formula unit lower in r²SCAN+rVV10.", "r²SCAN": -1.16, "PBEsol": -0.91, "HSE06": -0.95}, {"member": "ZrO2", "note": "In every method the polar cell lies 34 to 40% of the way from the pure phase to the tetragonal phase, so its piezoelectric constants can be far from an undistorted one's. Of two searches for the stress-free polar phase, before any neutral vacancy was added, the less distorted cell was kept, which lay 34% of the way to another phase or variant. The other, at 42%, was 13 meV per formula unit lower in r²SCAN+rVV10. The polar phase's ions don't respond linearly to strains of ±0.5% in r²SCAN+rVV10, so its linear values may hold only for much smaller ones.", "r²SCAN": -0.81, "PBEsol": -0.82, "LDA": 0.06, "HSE06": -0.49}]}, {"quantity": "the tetragonal phase's mean static permittivity", "methods_and_checks": ["DFT, for one domain at 0 K, from structures that the learned potential PET-MAD proposed. Each functional has its own relaxations. Against measurements, the static permittivity of stress-free cells in r²SCAN+rVV10 had errors of −31 to +145% (8 values) in HfO2 and its alloys and −11 to +27% (6 values) in ZrO2 and its alloys."], "members": [{"member": "Hf0.5Zr0.5O2", "note": "In r²SCAN+rVV10 it's nearer to the cubic phase than to the tetragonal one. In every method the tetragonal cell has distorted with the cell's own period, and only 43 to 62% of the Hf and Zr that could have eight bonds keep them. That can halve its permittivity.", "r²SCAN+rVV10": 30.1, "r²SCAN": 31.7, "PBEsol": 31.1, "LDA": 29.1, "HSE06": 29.3}, {"member": "ZrO2", "note": "In r²SCAN+rVV10 it's nearer to the cubic phase than to the tetragonal one. In every method the tetragonal cell has distorted with the cell's own period, and only 49 to 74% of the Hf and Zr that could have eight bonds keep them. That can halve its permittivity.", "r²SCAN+rVV10": 35.3, "r²SCAN": 34.9, "PBEsol": 36.9, "LDA": 31.6, "HSE06": 33.4}], "agreement": {"margin": 0.3, "all methods": {"on_each_member's_sign": {"agree": 2, "disagree": 0}, "on_each_pair's_order": {"agree": 1, "disagree": 0}}, "r²SCAN against r²SCAN+rVV10": {"on_each_member's_sign": {"agree": 2, "disagree": 0}, "on_each_pair's_order": {"agree": 1, "disagree": 0}, "mean_difference": 0.6, "mean_absolute_difference_as_percent_of_the_mean_size": 3.1, "mean_absolute_difference_in_changes_between_members_as_percent_of_their_mean_size": 38.5}, "PBEsol against r²SCAN+rVV10": {"on_each_member's_sign": {"agree": 2, "disagree": 0}, "on_each_pair's_order": {"agree": 1, "disagree": 0}, "mean_difference": 1.3, "mean_absolute_difference_as_percent_of_the_mean_size": 4.0, "mean_absolute_difference_in_changes_between_members_as_percent_of_their_mean_size": 11.5}, "LDA against r²SCAN+rVV10": {"on_each_member's_sign": {"agree": 2, "disagree": 0}, "on_each_pair's_order": {"agree": 1, "disagree": 0}, "mean_difference": -2.35, "mean_absolute_difference_as_percent_of_the_mean_size": 7.2, "mean_absolute_difference_in_changes_between_members_as_percent_of_their_mean_size": 51.9}, "HSE06 against r²SCAN+rVV10": {"on_each_member's_sign": {"agree": 2, "disagree": 0}, "on_each_pair's_order": {"agree": 1, "disagree": 0}, "mean_difference": -1.35, "mean_absolute_difference_as_percent_of_the_mean_size": 4.1, "mean_absolute_difference_in_changes_between_members_as_percent_of_their_mean_size": 21.2}}}, {"quantity": "the monoclinic phase's mean static permittivity", "methods_and_checks": ["DFT, for one domain at 0 K, from structures that the learned potential PET-MAD proposed. Each functional has its own relaxations. Against measurements, the static permittivity of stress-free cells in r²SCAN+rVV10 had errors of −31 to +145% (8 values) in HfO2 and its alloys and −11 to +27% (6 values) in ZrO2 and its alloys."], "members": [{"member": "Hf0.5Zr0.5O2", "r²SCAN+rVV10": 18.0, "r²SCAN": 18.4, "PBEsol": 18.8, "LDA": 17.8, "HSE06": 17.8}, {"member": "ZrO2", "r²SCAN+rVV10": 19.1, "r²SCAN": 19.6, "PBEsol": 19.9, "LDA": 18.7, "HSE06": 18.9}], "agreement": {"margin": 0.2, "all methods": {"on_each_member's_sign": {"agree": 2, "disagree": 0}, "on_each_pair's_order": {"agree": 1, "disagree": 0}}, "r²SCAN against r²SCAN+rVV10": {"on_each_member's_sign": {"agree": 2, "disagree": 0}, "on_each_pair's_order": {"agree": 1, "disagree": 0}, "mean_difference": 0.45, "mean_absolute_difference_as_percent_of_the_mean_size": 2.4, "mean_absolute_difference_in_changes_between_members_as_percent_of_their_mean_size": 9.1}, "PBEsol against r²SCAN+rVV10": {"on_each_member's_sign": {"agree": 2, "disagree": 0}, "on_each_pair's_order": {"agree": 1, "disagree": 0}, "mean_difference": 0.8, "mean_absolute_difference_as_percent_of_the_mean_size": 4.3, "mean_absolute_difference_in_changes_between_members_as_percent_of_their_mean_size": 0.0}, "LDA against r²SCAN+rVV10": {"on_each_member's_sign": {"agree": 2, "disagree": 0}, "on_each_pair's_order": {"agree": 1, "disagree": 0}, "mean_difference": -0.3, "mean_absolute_difference_as_percent_of_the_mean_size": 1.6, "mean_absolute_difference_in_changes_between_members_as_percent_of_their_mean_size": 18.2}, "HSE06 against r²SCAN+rVV10": {"on_each_member's_sign": {"agree": 2, "disagree": 0}, "on_each_pair's_order": {"agree": 1, "disagree": 0}, "mean_difference": -0.2, "mean_absolute_difference_as_percent_of_the_mean_size": 1.1, "mean_absolute_difference_in_changes_between_members_as_percent_of_their_mean_size": 0.0}}}]}